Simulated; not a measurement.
{"formula": "AgPS3", "space_group": "C2/m", "property": "vacancy", "of": {"defect": "Ag vacancy", "charge": 0}, "method": {"name": "r²SCAN supercell, relaxed in a fixed cell", "program": "dft", "known_error": "In 25 pure metals the vacancy's energy was 0.3 eV from the measured one on average and up to 1.1 eV off, and five vacancies other than O's in compounds with a gap were 0.2 to 1.1 eV too low; no alloy or metallic compound was checked, and of magnetic compounds only two oxides, whose O vacancies were 0.3 and 0.9 eV too high."}, "notes": ["It is in a supercell of 60 atoms that repeats every 11.2 Å.", "In the compound the chemical potential of Ag is at most its element's, and wherever it is lower, the vacancy costs less by as much.", "Only the neutral defect was calculated, though in a crystal with a gap a charged one may cost less.", "The remaining notes are on the crystal's structure and ground state.", "r²SCAN puts Cu's and Ag's filled d levels too high, so such a compound's gap is typically 0.6 to 1.1 eV too narrow, and can close."], "caution": "The crystal's structure or ground state is in some doubt; see the notes after the results.", "structure": {"cell": {"a": 11.604, "b": 7.022, "c": 7.064, "beta": 129.31}, "sites": [["Ag", "4g", 0, 0.23, 0], ["P", "4i", 0.1523, 0, 0.5886], ["S", "4h", 0, 0.2215, 0.5], ["S", "4i", 0.2, 0, 0.3601], ["S", "4i", 0.3227, 0, 0.9469]], "relaxed_in": "r²SCAN", "starting_structure": "a measured one from the Crystallography Open Database"}, "values": {"formation_energy_with_its_atom_put_in_its_element_eV": 0.94, "the_same_with_no_atom_moved_eV": 1.1, "element_as": "fcc Ag (space group Fm-3m)", "change_of_net_moment_muB": null}, "ground_state": {"method": "r²SCAN", "program": "dft", "energy_above_hull_meV_per_atom": 6, "magnetic_order": "none"}, "notes_on_the_results": {"notes": ["Relaxing moves the nearest atoms: 4 S by between 0.04 Å inwards and 0.06 Å outwards.", "It has no moment in this cell, where both spins share an odd number of electrons equally, though a lone vacancy would have at least one unpaired. The crystal's gap in r²SCAN is 1.56 eV, and the vacancy leaves 1.0 empty states about 0.1 eV above the valence band.", "A learned potential (PET-OMat) gave DFT its first guess. It also pushed the atoms around this vacancy to look for other minima, and the lowest that it reached in that way led DFT to a higher form. Also relaxed: the same site from a pushed guess, 0.08 eV higher (its largest move is Ag's 1.62 Å).", "The remaining notes are on the crystal's structure and ground state.", "Its volume ends 5% larger than in the measured structure from which it began, which is beyond the usual error."]}, "run_times": {"this_property": ["The learned potential PET-OMat, relaxations of a supercell with a vacancy (59 atoms, 1 defect position): 51 s on 16 vCPUs (AMD EPYC).", "r²SCAN relaxation in a fixed cell, 4 runs (6 k-points): from 20 s (59 atoms, 5 steps) to 45 s (59 atoms, spin-polarised, 5 steps) on 16 vCPUs (AMD EPYC), summing to 1.9 min.", "r²SCAN single point, 8 runs (59 atoms): from 13 s (6 k-points) to 62 s (18 k-points, spin-polarised) on 16 vCPUs (AMD EPYC), summing to 5.1 min.", "r²SCAN single point, 2 runs (10 atoms): 6 s (36 k-points) and 10 s (108 k-points) on 4 vCPUs (AMD EPYC).", "Together these used 2.1 vCPU-hours.", "Its runs, timed or not, include those on the perfect crystal, but not any shared ones behind its element's energy."]}}